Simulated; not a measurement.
{"formula": "CsHo(SeO4)2", "space_group": "P-3", "property": "relaxed structure and formation energy", "method": {"name": "r²SCAN", "program": "our DFT code", "known_error": "On compounds of trivalent lanthanides with 4f in the core in our tests, it missed measured volumes by 1.5% and five formation enthalpies by 0.1 eV per atom on average. Its competing phases and elements may have used any of our builds. Put on one zero, their energies agreed within 0.13 meV per atom in nine of ten, but about one magnetic run in fifty ended in another state."}, "notes": ["A learned potential took the relaxation's first steps, and DFT finished it. No distortion of lower symmetry was looked for, except any that an order of spins or orbitals brings, so the crystal may be unstable against one.", "The hull is built from a list of measured and predicted phases of these elements, in the same method. Most of those were relaxed by a learned potential and then loosely by DFT, which in a few left the potential's cell as it was.", "A label such as O1 counts that element's sites, in the structure's order.", "Our list of phases has no other structure of this formula, so none was compared.", "Ho is calculated as trivalent, with its 4f electrons held in the core, so their moment and levels are left out. Its PAW file is pslibrary's, regenerated with an added f projector that was set by agreement with VASP.", "Holding 4f in the core leaves false steps in formation energy from one lanthanide to the next. In our tests against measurement, and relative to La₂O₃, the sesquioxides in plain r²SCAN are bound too weakly by 0.4 eV for each Pr, 0.25 for Nd and 0.1 for Sm, and too strongly by up to 0.1 for Tb to Er and 0.2 for Tm. Gd's and Lu's, with 4f in the valence, are 0.15 and 0.2 too weak on that scale. The steps are smaller in alloys. The energy above the hull mostly cancels these steps. A frozen 4f shell overstates the lanthanides' contraction. In our r²SCAN tests against measured cells, insulators' volumes were typically 2% too large with Pr or Nd and 1 to 2% too small with Dy to Tm, against 0.5% too large with Y, La or Lu.", "The gap in r²SCAN is usually too narrow, but the 4f levels that are left out, above all Pr's and Tb's, can really lie inside a wide gap, and make the real one narrower still."], "values": {"formation_energy_eV_per_atom": -1.717, "energy_above_hull_meV_per_atom": 0, "band_gap_eV": 4.97, "gap_is_direct": true, "least_direct_gap_eV": 4.97, "density_g_per_cm3": 4.24, "volume_Å3_per_atom": 19.06, "magnetic_order_without_4f_moments": "none", "dimensions_of_bonding": 3, "is_polar": false, "nearest_neighbours_Å": {"Se–O": 1.62, "Ho–O": 2.22, "Cs–O": 3.27}, "neighbours": {"Cs": "12 O (6 at 3.27 and 6 at 3.58 Å)", "Ho": "6 O at 2.22 Å [HoO₆ octahedron, angles 87 to 93°]", "Se": "4 O (1 at 1.62 and 3 at 1.65 Å) [SeO₄ tetrahedron]", "O1": "1 Se at 1.62 Å and 3 Cs at 3.27 Å", "O2": "1 Se at 1.65 Å, 1 Ho at 2.22 Å and 1 Cs at 3.58 Å"}, "lowest_mixture_of_other_formulas": [{"formula": "Ho2(SeO4)3", "space_group": "R-3c", "share_of_atoms": 0.708, "formation_energy_eV_per_atom": -1.739, "structure_is_from": "the Materials Project"}, {"formula": "Cs2SeO4", "space_group": "Pnma", "share_of_atoms": 0.292, "formation_energy_eV_per_atom": -1.561, "structure_is_from": "the Materials Project"}], "energy_above_that_mixture_meV_per_atom": -30}, "structure": {"cell": {"a": 5.437, "c": 8.936}, "sites": [["Cs", "1a", 0, 0, 0], ["Ho", "1b", 0, 0, 0.5], ["Se", "2d", "1/3", "2/3", 0.2844], ["O", "2d", "1/3", "2/3", 0.1036], ["O", "6g", 0.0815, 0.3582, 0.3489]], "relaxed_in": "r²SCAN", "before_relaxation": {"source": "a calculated one from the Alexandria database", "space_group": "P-3", "cell": {"a": 5.538, "c": 9.154}, "sites": [["Cs", "1a", 0, 0, 0], ["Ho", "1b", 0, 0, 0.5], ["Se", "2d", "1/3", "2/3", 0.2875], ["O", "2d", "1/3", "2/3", 0.1078], ["O", "6g", 0.0875, 0.3554, 0.3508]]}}, "notes_on_the_results": {"notes": ["Through its 6 O, Ho shares corners with 6 Se. Through its 4 O, Se shares corners with 3 Ho. That count leaves out Cs.", "The formation energy is relative to bcc Cs, hcp Ho (taken without spin, though weak 5d moments would lower that metal by about 20 meV per atom in r²SCAN with 4f frozen), trigonal Se and O₂ molecules.", "No moments survive from a start with parallel spins.", "The band gap is direct, at Γ. The valence bands are as high at a point near k = (0.11, −0.06, 0.26), to within 0.01 eV. Here k is in the reciprocal axes of the conventional cell."]}, "run_times": {"relaxation_and_ground_state": ["The learned potential PET-OMat, first guess at the structure, which DFT may not use (12 atoms): 7 s on 4 vCPUs (Intel Xeon).", "Our DFT code, r²SCAN single point, 2 runs (12 atoms): 15 s (48 k-points, spin-polarised) and 20 s (192 k-points) on 4 vCPUs (Intel Xeon).", "Our DFT code, r²SCAN relaxation (12 atoms, 48 k-points, 6 steps): 16 s on 4 vCPUs (Intel Xeon).", "Our DFT code, r²SCAN single point with band energies, 3 runs (12 atoms, 48 k-points): from 7 s (bands at 23 k-points) to 16 s (bands at 53 k-points) on 4 vCPUs (Intel Xeon), summing to 36 s.", "Together these used 6.3 vCPU-minutes."]}}